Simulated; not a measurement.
{"material": "amorphous SiO₂/largely crystalline HfO₂ with an oxide layer of 75% P and 25% Ti", "family": "dipole layers between amorphous silica and largely crystalline hafnia", "design": {"dopant": "P", "codopant": "Ti", "share": 25}, "added_cations_1e14_per_cm2": {"P": 5.44, "Ti": 1.81}, "method": "Learned potentials made this structure. NEP89 quenched the two films, and PET-MAD relaxed them, and then, with every mass set to 25 u, melted the middle of the stack at 5000 K, held it at 3200 K for 4.5 ps, cooled it to 1400 K in 9 ps and then to 100 K, and relaxed it. r²SCAN at 500 eV (PAW, Γ point, dipole correction) then relaxed it for up to 12 steps, towards 0.12 eV/Å. Atoms tagged 0 stayed where the potentials put them, and those tagged 2 moved as one body. The undoped stacks' and crystalline oxides' values were calculated beforehand in the DFT code, with the same PAW files. A threshold shift is the vacuum step of a blank, which is the same stack with a layer of HfO₂, less this stack's. Each film's order is measured by the strongest Bragg peak of its outermost 12 cations, which is 1 in a perfect crystal. With only that many atoms, even a glass has a sizeable peak by chance. They are mostly atoms that are held during the melt, so either film can be less ordered nearer the layer. A cell counts only if a chain of bonds to oxygen joins the silica to the hafnia. By our own rule, a bond is within 1.25 times the sum of two covalent radii, or 3.1 Å for Ag, Cd, Hg, Tl, Pb, Bi and Po. This test wasn't applied to the blank's cells, or to those of the check against measurements. In trials with P alone, no chain of bonds joined the silica to the hafnia in 3 of 16 cells. The shift of such a cell is that of two separate faces with the oxide between them, and not of a bonded gate stack.", "check_against_measurements": "This method missed its check: for six elements, differences between mean shifts were 0.32 V off, where 0.25 was allowed and predicting no change gives 0.44. That supports a large change's direction, and not its size. The other quantities are unchecked. No measured shift was compared for P. Measured with Ti alone, in other stacks: about +0.25 V for 1 nm of its oxide (Maeng et al., Applied Physics Letters 96, 082905, 2010).", "limits": "There is no silicon channel, gate metal or fixed charge, and the layer was put at the interface by hand. The potentials have no explicit long-range electrostatics. PET-MAD's energies favour large dipoles more than r²SCAN's do, so it probably exaggerates differences between layers. The slab's free faces can set its gap. The melt's height is fixed by an assumed volume for each oxide, which the added thickness mostly repeats.", "zero_of_the_shifts": "The blank only adds HfO₂ to HfO₂, which should shift nothing, yet its vacuum step lies 0.26 ± 0.05 V from that of the stack with no layer, for an unknown cause. So the zero of these shifts is unsure by about that much, and those from the blank were mostly more negative than the measured ones.", "threshold_shift_of_all_cells_V": {"mean": -0.419, "standard_error": 0.09, "cells": 112, "mean_from_the_stack_with_no_layer": -0.178}, "r2SCAN": {"vacuum_step_hafnia_less_silica_eV": -0.931, "slab_gap_eV": 2.827, "highest_filled_state_shares": {"O": 0.95, "Si": 0.0, "Hf": 0.05, "P": 0.0, "Ti": 0.0}, "lowest_empty_state_shares": {"O": 0.21, "Si": 0.0, "Hf": 0.01, "P": 0.02, "Ti": 0.77}, "threshold_shift_V": -1.072, "largest_force_left_eV_per_angstrom": 0.275, "dopants": {"P": {"effective_coordination_number": 3.94, "oxygen_bond_angstrom": 1.537, "share_of_its_oxygens_on_Si": 0.26, "share_of_its_oxygens_on_Hf": 0.43}, "Ti": {"effective_coordination_number": 4.85, "oxygen_bond_angstrom": 1.902, "share_of_its_oxygens_on_Si": 0.09, "share_of_its_oxygens_on_Hf": 0.45}}, "strongest_Bragg_peak_of_the_outermost": {"Hf": 1.0, "Si": 0.56}, "fewest_bonds_to_cut_to_part_the_films": 4, "Si_O_Si_bridges": 43, "oxygens_on_one_Si": 10, "O_O_bonds": 0}, "structure_from_the_learned_potentials": {"cell_angstrom": [10.5, 10.5, 31.0], "elements": "O O Si O Si Si Si O O O O Si O O O O O O O Si O Si O Si O Si Si O O Si O Si O O O O O Si O O Si O Si Si O O Si O O O O Si Si O O O Si O Si O O O O O O O O Si O Si Si O Hf O O Hf O Hf O O Hf O Hf O O O O O Hf Hf O O Hf O O O O Hf O O Hf O O O O O O O Hf Hf O O O O Hf O Hf O Hf Hf O O Hf Hf Hf O O Hf O O Hf O Hf O O O O Hf O Hf O O O O O P O O O O O O O O O P O O O O Ti O P P P O Ti P O O O", "tags": "011100011011011010010101011011011011110001000101111110110001100010011101221111111222212112211211212112111122122121222221122211212222211122112121111111111111111111111111111", "positions_angstrom": [[1.367, 3.552, 9.393], [0.333, 4.457, 11.466], [6.73, 5.1, 9.897], [4.108, 4.765, 14.051], [2.68, 0.043, 7.598], [1.785, 3.06, 7.897], [7.221, 2.867, 6.282], [2.739, 2.135, 16.785], [8.828, 8.779, 11.089], [1.906, 1.447, 7.83], [6.297, 8.8, 11.588], [5.346, 7.51, 11.562], [5.672, 4.278, 8.985], [0.55, 5.897, 13.687], [5.106, 6.96, 13.053], [3.459, 10.0, 8.944], [3.636, 2.108, 13.098], [0.466, 3.497, 6.972], [2.461, 7.602, 8.924], [1.993, 1.852, 13.201], [6.526, 1.433, 5.881], [1.483, 1.977, 17.797], [8.234, 2.994, 7.634], [7.495, 9.65, 10.95], [9.153, 5.465, 6.904], [5.442, 5.682, 13.95], [8.012, 1.255, 13.155], [6.089, 9.77, 7.115], [7.583, 0.556, 11.76], [4.292, 2.388, 17.258], [8.081, 5.749, 9.222], [10.411, 8.652, 11.091], [1.391, 2.021, 11.669], [5.876, 3.805, 6.495], [1.439, 0.606, 14.042], [0.222, 7.073, 11.35], [5.953, 6.27, 10.716], [1.547, 3.524, 10.995], [10.291, 7.312, 8.217], [7.688, 7.738, 7.692], [4.943, 3.433, 7.805], [9.349, 0.57, 13.724], [8.811, 6.591, 8.025], [9.366, 3.856, 6.752], [3.839, 0.305, 6.45], [3.905, 8.087, 11.035], [5.399, 0.698, 6.847], [2.938, 4.18, 11.621], [8.778, 5.5, 12.501], [6.577, 4.679, 13.461], [1.796, 3.361, 13.87], [10.333, 5.766, 12.212], [7.768, 4.238, 12.473], [5.242, 8.067, 8.905], [7.236, 4.013, 10.976], [0.701, 8.554, 17.45], [3.756, 8.474, 9.476], [8.5, 3.417, 5.362], [6.584, 8.789, 8.282], [6.843, 1.081, 14.315], [0.307, 3.017, 17.563], [1.533, 9.385, 7.301], [3.312, 3.668, 7.595], [7.314, 9.8, 9.331], [10.444, 9.019, 14.886], [0.505, 9.265, 9.694], [5.182, 1.82, 8.037], [0.16, 10.157, 13.721], [8.348, 2.816, 12.952], [3.261, 3.737, 13.182], [1.046, 8.33, 8.48], [0.526, 9.492, 12.314], [8.438, 9.732, 24.103], [4.94, 0.668, 25.631], [1.448, 1.939, 22.061], [2.14, 7.136, 17.467], [1.392, 9.357, 21.964], [1.794, 0.493, 20.787], [5.174, 7.037, 20.838], [8.34, 2.366, 18.598], [10.354, 3.17, 21.602], [10.185, 5.6, 23.822], [1.433, 4.481, 24.107], [3.188, 0.344, 23.819], [3.186, 5.591, 23.813], [1.578, 6.804, 20.969], [10.188, 0.349, 23.811], [8.303, 8.174, 13.836], [3.164, 3.184, 21.559], [6.688, 7.067, 25.204], [1.436, 0.666, 25.632], [6.666, 9.953, 19.485], [8.324, 0.859, 19.82], [1.433, 3.108, 25.582], [4.816, 4.402, 22.085], [8.474, 3.984, 21.9], [4.932, 3.11, 25.586], [4.752, 5.149, 19.322], [3.185, 3.066, 23.625], [7.394, 7.687, 19.049], [6.524, 3.501, 21.433], [8.435, 5.92, 25.638], [3.392, 7.081, 19.048], [3.647, 1.226, 21.448], [5.116, 9.451, 21.786], [5.928, 6.282, 15.388], [10.186, 8.323, 23.625], [6.686, 8.321, 23.621], [6.763, 8.324, 21.159], [10.187, 7.07, 25.21], [4.937, 5.918, 25.627], [6.692, 4.94, 20.009], [10.188, 3.073, 23.624], [8.694, 5.026, 17.918], [3.188, 7.065, 25.2], [3.187, 8.317, 23.616], [10.188, 1.816, 25.205], [6.688, 0.348, 23.814], [6.688, 1.814, 25.209], [5.011, 0.719, 20.107], [8.546, 9.598, 21.551], [8.438, 0.666, 25.631], [1.437, 9.731, 24.103], [3.187, 1.814, 25.21], [10.099, 8.278, 21.378], [6.96, 0.357, 16.76], [8.436, 8.362, 25.577], [3.483, 8.096, 20.98], [4.936, 8.359, 25.575], [8.439, 3.108, 25.579], [4.936, 4.477, 24.106], [6.688, 5.596, 23.815], [8.437, 4.483, 24.109], [3.788, 7.153, 16.281], [5.833, 8.398, 16.807], [4.85, 3.016, 20.181], [1.439, 8.36, 25.576], [4.938, 9.731, 24.103], [9.13, 9.977, 18.32], [8.53, 6.025, 19.655], [1.439, 5.919, 25.633], [8.307, 7.002, 21.548], [6.682, 3.069, 23.628], [9.996, 1.436, 20.649], [5.615, 6.155, 17.802], [0.149, 5.607, 15.172], [8.432, 8.59, 16.368], [9.601, 6.742, 15.521], [1.199, 5.808, 18.55], [1.395, 5.939, 15.969], [7.787, 2.636, 15.997], [5.321, 2.142, 15.954], [6.811, 1.549, 20.968], [9.933, 4.329, 15.434], [0.784, 0.473, 17.493], [1.376, 5.556, 20.053], [0.583, 9.675, 19.669], [1.977, 1.939, 19.329], [9.91, 7.421, 19.643], [2.71, 4.705, 20.072], [7.279, 9.061, 17.77], [4.398, 3.903, 17.781], [9.1, 8.166, 15.063], [0.161, 9.755, 18.204], [5.269, 6.989, 16.601], [1.482, 4.337, 22.095], [9.055, 3.452, 17.23], [6.754, 1.525, 15.825], [10.487, 4.843, 20.292], [4.7, 1.192, 18.246], [3.351, 9.753, 19.914]]}, "structure_after_r2SCAN": {"cell_angstrom": [10.5, 10.5, 31.0], "elements": "O O Si O Si Si Si O O O O Si O O O O O O O Si O Si O Si O Si Si O O Si O Si O O O O O Si O O Si O Si Si O O Si O O O O Si Si O O O Si O Si O O O O O O O O Si O Si Si O Hf O O Hf O Hf O O Hf O Hf O O O O O Hf Hf O O Hf O O O O Hf O O Hf O O O O O O O Hf Hf O O O O Hf O Hf O Hf Hf O O Hf Hf Hf O O Hf O O Hf O Hf O O O O Hf O Hf O O O O O P O O O O O O O O O P O O O O Ti O P P P O Ti P O O O", "tags": "011100011011011010010101011011011011110001000101111110110001100010011101221111111222212112211211212112111122122121222221122211212222211122112121111111111111111111111111111", "positions_angstrom": [[1.367, 3.552, 9.393], [0.225, 4.445, 11.418], [6.714, 5.122, 9.906], [4.047, 4.928, 14.091], [2.68, 0.043, 7.598], [1.785, 3.06, 7.897], [7.221, 2.867, 6.282], [3.012, 2.353, 16.842], [8.889, 9.012, 11.211], [1.906, 1.447, 7.83], [6.329, 8.817, 11.554], [5.36, 7.547, 11.568], [5.672, 4.278, 8.985], [0.593, 5.947, 13.582], [5.166, 7.041, 13.078], [3.459, 10.0, 8.944], [3.688, 2.294, 13.095], [0.466, 3.497, 6.972], [2.461, 7.602, 8.924], [2.07, 1.926, 13.204], [6.526, 1.433, 5.881], [1.716, 2.314, 17.821], [8.234, 2.994, 7.634], [7.491, 9.74, 10.963], [9.153, 5.465, 6.904], [5.43, 5.778, 14.02], [8.107, 1.331, 13.09], [6.089, 9.77, 7.115], [7.482, 0.665, 11.748], [4.588, 2.503, 17.272], [8.081, 5.749, 9.222], [10.436, 8.681, 11.102], [1.446, 2.074, 11.676], [5.876, 3.805, 6.495], [1.586, 0.617, 13.992], [0.105, 7.073, 11.247], [5.931, 6.296, 10.709], [1.511, 3.578, 11.002], [10.291, 7.312, 8.217], [7.688, 7.738, 7.692], [4.943, 3.433, 7.805], [9.564, 0.722, 13.378], [8.811, 6.591, 8.025], [9.366, 3.856, 6.752], [3.839, 0.305, 6.45], [3.914, 8.112, 11.039], [5.399, 0.698, 6.847], [2.831, 4.34, 11.668], [8.726, 5.588, 12.501], [6.536, 4.74, 13.521], [1.775, 3.401, 13.91], [10.285, 5.783, 12.162], [7.72, 4.316, 12.511], [5.242, 8.067, 8.905], [7.188, 4.059, 11.015], [0.827, 8.956, 17.374], [3.756, 8.474, 9.476], [8.5, 3.417, 5.362], [6.584, 8.789, 8.282], [7.111, 1.117, 14.381], [0.597, 3.399, 17.506], [1.533, 9.385, 7.301], [3.312, 3.668, 7.595], [7.314, 9.8, 9.331], [10.396, 9.19, 14.829], [0.505, 9.265, 9.694], [5.182, 1.82, 8.037], [0.281, 10.22, 13.618], [8.35, 2.914, 12.957], [3.205, 3.892, 13.221], [1.046, 8.33, 8.48], [0.715, 9.385, 12.32], [8.751, 10.066, 24.149], [5.253, 1.002, 25.676], [1.749, 2.286, 22.127], [2.217, 7.521, 17.421], [1.686, 9.657, 21.967], [2.052, 0.84, 20.829], [5.344, 7.38, 20.759], [8.684, 2.576, 18.652], [10.664, 3.49, 21.64], [10.498, 5.934, 23.868], [1.746, 4.815, 24.153], [3.501, 0.678, 23.864], [3.499, 5.926, 23.858], [1.864, 7.078, 20.986], [10.501, 0.684, 23.856], [8.005, 8.788, 14.045], [3.465, 3.513, 21.638], [7.001, 7.402, 25.25], [1.749, 1.0, 25.677], [6.924, 10.17, 19.544], [8.623, 1.074, 19.92], [1.746, 3.443, 25.627], [5.167, 4.684, 22.112], [8.796, 4.33, 21.952], [5.246, 3.444, 25.631], [5.14, 5.155, 19.353], [3.498, 3.4, 23.671], [7.62, 7.872, 19.068], [6.885, 3.748, 21.528], [8.748, 6.254, 25.683], [3.285, 7.947, 18.98], [3.922, 1.584, 21.529], [5.444, 9.805, 21.806], [5.926, 6.368, 15.466], [10.499, 8.657, 23.67], [7.0, 8.655, 23.666], [6.98, 8.587, 21.153], [10.5, 7.404, 25.255], [5.25, 6.253, 25.672], [7.036, 5.147, 20.04], [10.501, 3.408, 23.669], [8.928, 5.262, 17.955], [3.501, 7.399, 25.246], [3.5, 8.652, 23.662], [10.502, 2.151, 25.251], [7.002, 0.683, 23.859], [7.001, 2.149, 25.254], [5.292, 0.985, 20.214], [8.843, 9.887, 21.522], [8.751, 1.001, 25.677], [1.75, 10.066, 24.148], [3.5, 2.149, 25.255], [10.374, 8.562, 21.389], [7.21, 0.481, 16.814], [8.75, 8.696, 25.623], [3.653, 8.453, 20.897], [5.249, 8.694, 25.62], [8.752, 3.442, 25.625], [5.25, 4.811, 24.152], [7.001, 5.93, 23.861], [8.75, 4.818, 24.155], [3.855, 7.462, 16.225], [6.026, 8.584, 16.762], [5.184, 3.252, 20.221], [1.752, 8.694, 25.621], [5.251, 10.065, 24.148], [9.318, 10.244, 18.359], [8.835, 6.304, 19.674], [1.752, 6.253, 25.678], [8.596, 7.297, 21.556], [6.995, 3.404, 23.674], [10.249, 1.734, 20.78], [5.504, 6.494, 17.904], [0.074, 5.883, 15.069], [8.671, 8.625, 16.538], [9.353, 6.9, 15.02], [1.588, 6.035, 18.531], [1.183, 6.461, 15.906], [8.026, 2.752, 16.047], [5.562, 2.206, 15.946], [7.133, 1.82, 21.04], [9.96, 4.58, 15.433], [0.92, 0.865, 17.526], [1.713, 5.845, 20.049], [0.829, 10.028, 19.663], [2.17, 2.301, 19.368], [10.224, 7.688, 19.646], [3.099, 5.06, 20.095], [7.459, 9.255, 17.813], [4.836, 4.017, 17.755], [9.006, 8.438, 15.056], [0.349, 10.113, 18.215], [5.316, 7.24, 16.611], [1.797, 4.681, 22.118], [9.292, 3.68, 17.267], [7.014, 1.636, 15.857], [10.836, 5.107, 20.268], [4.987, 1.365, 18.315], [3.61, 10.222, 20.009]]}, "notes_on_the_results": {"note": "This is one small cell. Its step scatters from cell to cell by 0.6 to 1.2 V, depending on the layer, so only the mean of many is a prediction. A state's shares are as the DFT code divides it among the atoms, and another division would give other shares. In 32 of the 112 cells in the mean, cutting 3 bonds or fewer would part the two films. The other 80 have a mean shift of −0.44 ± 0.11 V."}, "run_times": ["melt and quench of 2 cells with the learned potential PET-MAD, 64 runs (171 atoms): 2,286 to 6,537 s each on 4 vCPUs (AMD EPYC, Intel Xeon).", "r²SCAN relaxation, 127 runs (171 atoms): 95 to 1,172 s each on 16 vCPUs (AMD EPYC, Intel Xeon).", "HSE06 single point, 3 runs (171 atoms): 509 to 821 s each on 16 vCPUs (AMD EPYC, Intel Xeon)."]}